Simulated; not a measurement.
{"formula": "Mg3Rh3Sb", "space_group": "R-3m", "property": "plasma frequency and Fermi velocity", "method": {"name": "r²SCAN", "program": "The DFT code and BoltzTraP2 26.3.1", "known_error": "In our tests on 28 metals, its plasma frequencies missed the measured ones by 13% in the median and were mostly too high, most of all in the magnets Fe and FeSn, at 1.7 and 2.6 times the measured."}, "notes": ["BoltzTraP2 interpolated the bands from 489 irreducible k-points. The sums over the Fermi surface are at 300 K, without spin–orbit coupling. The plasma frequency is Drude's, unscreened. All electrons are taken to have one mean free path λ, which isn't calculated. Correlations that make electrons heavier are left out."], "structure": {"cell": {"a": 8.739, "c": 5.412}, "sites": [["Mg", "9d", 0.5, 0, 0.5], ["Rh", "9e", 0.5, 0, 0], ["Sb", "3b", 0, 0, 0.5]], "relaxed_in": "r²SCAN", "starting_structure": "a calculated one from the Alexandria database"}, "values": {"plasma_frequency_eV": 3.23, "rms_fermi_velocity_1e5_m_per_s": 3.71, "resistivity_times_mean_free_path_1e-16_ohm_m2": 19.9, "lowest_plasma_frequency_eV": 3.22, "highest_plasma_frequency_eV": 3.23, "resistivity_times_mean_free_path_along_best_axis_1e-16_ohm_m2": 18.1, "resistivity_times_mean_free_path_along_worst_axis_1e-16_ohm_m2": 24.4}, "ground_state": {"method": "r²SCAN", "program": "dft", "energy_above_hull_meV_per_atom": 41, "magnetic_order": "none"}, "notes_on_the_results": {"notes": ["The plasma frequency is 3.23 eV in the ab plane and 3.22 along c, with a root mean square of 3.23. On their own k-mesh, these sums have 0.49 states per eV and atom at the Fermi level.", "The resistivity times λ is 18.1 × 10⁻¹⁶ Ω m² in the ab plane and 24.4 along c, with a harmonic mean of 19.9."]}, "run_times": {"this_property": ["r²SCAN single point with band energies, 2 runs (7 atoms, 8×8×8 k-mesh): 11 s (bands at 85 k-points) and 16 s (bands at 189 k-points) on 4 vCPUs (AMD EPYC).", "r²SCAN single point with band energies, 3 runs (7 atoms, 8×8×8 k-mesh): from 9 s (bands at 489 k-points) to 11 s (bands at 320 k-points) on 16 vCPUs (AMD EPYC), summing to 30 s.", "BoltzTraP2, band interpolation and Boltzmann transport, 3 runs (7 atoms, 4 bands): from 7 s (85 irreducible k-points) to 7 s (489 irreducible k-points) on 4 vCPUs (AMD EPYC), summing to 21 s.", "Together these used 11 vCPU-minutes."]}}